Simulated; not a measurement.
{"formula": "CuAuSe4", "space_group": "P2_1/m", "property": "point defect", "of": {"defect": "S on Se's site", "site": ["Se", "2e", 0.6541, 0.25, 0.0675]}, "method": {"name": "HSE06 supercell at one k-point, with the atoms held where r²SCAN left them after a search in PBEsol, and corrected for its size", "program": "VASP 6.6.1, with our DFT code for the band gap and the permittivities, and pydefect 0.10.1 for the correction"}, "notes": ["An electron that might trap itself beside it wasn't sought. Only the nearest neighbours are listed, so longer bonds may be left out.", "The remaining notes are on the crystal's structure and ground state.", "r²SCAN puts Cu's and Ag's filled d levels too high, so such a compound's gap is typically 0.6 to 1.1 eV too narrow, and can close."], "structure": {"cell": {"a": 4.488, "b": 7.453, "c": 8.124, "beta": 93.62}, "sites": [["Cu", "2e", 0.4605, 0.25, 0.3385], ["Au", "2a", 0, 0, 0], ["Se", "2e", 0.5676, 0.25, 0.632], ["Se", "2e", 0.6541, 0.25, 0.0675], ["Se", "4f", 0.1038, 0.4995, 0.3054]], "relaxed_in": "r²SCAN", "starting_structure": "a measured one from the Crystallography Open Database"}, "values": {"host_band_gap_eV": 0.48, "stable_charges": [0], "transition_levels": []}, "ground_state": {"method": "r²SCAN", "program": "our DFT code", "energy_above_hull_meV_per_atom": 0, "magnetic_order": "none"}, "notes_on_the_results": {"notes": ["Charges from +2 to −2 were calculated, in a supercell of 48 atoms whose images lie 11.0 Å apart. There, at one mean-value k-point, away from Γ, VASP relaxed 17 defect structures with PBEsol, and then, with r²SCAN, the best at each charge that the defect held. A relaxation stops, often at its first step in the second functional, once it is predicted to gain under 4 meV more in the first or 8 meV in the second, and that gain is counted. One that runs out of steps may have up to 50 meV left. The size correction (after Kumagai and Oba) uses a static permittivity of 12 to 22 by axis. Of three sites it is on the one that is lowest at a charge of 0, by 0.06 and 0.06 eV in PBEsol. Its other charges were started only there, and on another site its levels may differ.", "VASP then ran HSE06 on one of the defect's structures and on the perfect cell, with the atoms held. Those are the states that were stable in r²SCAN or might become so, and the hybrid hasn't tested any other charge. The valence-band top is the perfect cell's highest level, moved by r²SCAN's step from its k-point to the true top, and the gap of 0.5 eV is HSE06's by our DFT code. These values leave out spin–orbit coupling, which widens the ground state's gap by 0.02 eV.", "The defect is neutral at every Fermi level, with no level found in the gap. No positive state was found to be stable in the gap. No negative state was found to be stable in the gap.", "Counting from the valence-band top, the study from r²SCAN's energies, in the same gap, has no level in the gap.", "At a charge of 0, it has 1 Cu at 2.29 Å and 2 Au at 2.38 Å, where Se had 1 Cu at 2.42 Å and 2 Au at 2.51 Å."], "on_the_method": {"known_error": "This sort of defect wasn't checked systematically, but donors' levels deeper than 0.1 eV were 0.3 eV from measured ones on average, and anion vacancies' 0.5 eV."}}, "run_times": {"this_property": ["Our DFT code, r²SCAN single point (12 atoms, 45 k-points): 13 s on 4 vCPUs (Intel Xeon).", "Our DFT code, HSE06 single point with band energies (12 atoms, 54 k-points, bands at 8 k-points): 5.4 min on 16 vCPUs (Intel Xeon).", "Our DFT code, HSE06 single point (12 atoms, 54 k-points): 2.1 min on 16 vCPUs (Intel Xeon).", "Our DFT code, r²SCAN single point with band energies (12 atoms, 72 k-points, bands at 4 k-points): 19 s on 4 vCPUs (Intel Xeon).", "Our DFT code, r²SCAN DFPT Γ-point phonons, permittivity and Born charges with their ground state (12 atoms, 160 k-points, further k-points of its own for the field's response): 6.1 min on 16 vCPUs (AMD EPYC).", "pydefect, finite-size charge corrections, 12 runs: 2 to 4 s each on 4 vCPUs, summing to 35 s.", "Its runs, timed or not, include those on the perfect crystal, and the semilocal search for the defect's structures."]}}